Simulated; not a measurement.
{"formula": "HgZnS2", "space_group": "Pmn2_1", "property": "relaxed structure and formation energy", "method": {"name": "r²SCAN", "program": "dft", "known_error": "On compounds other than oxides and halides in our tests, it missed measured formation enthalpies by 0.06 eV per atom and volumes by 1.6% on average. Its competing phases and elements may have used any of our builds. Put on one zero, their energies agreed within 0.13 meV per atom in nine of ten, but about one magnetic run in fifty ended in another state."}, "notes": ["A learned potential took the relaxation's first steps, and DFT finished it. No distortion of lower symmetry was looked for, except any that an order of spins or orbitals brings, so the crystal may be unstable against one.", "The values with spin–orbit coupling rest on a further run, with no atom moved. All the others leave it out.", "The hull is built from a list of measured and predicted phases of these elements, in the same method. Most of those were relaxed by a learned potential and then loosely by DFT, which in a few left the potential's cell as it was.", "A label such as S1 counts that element's sites, in the structure's order.", "The formation energy is relative to solid Hg, hcp Zn and orthorhombic S₈."], "caution": "Some of these results are doubtful; see the notes after them.", "structure": {"cell": {"a": 3.957, "b": 7.012, "c": 6.495}, "sites": [["Hg", "2a", 0, 0.1002, 0], ["Zn", "2a", 0, 0.4212, 0.4962], ["S", "2a", 0, 0.1066, 0.6062], ["S", "2a", 0, 0.4409, 0.1331]], "relaxed_in": "r²SCAN", "before_relaxation": {"source": "a calculated one from the Alexandria database", "space_group": "Pmn2_1", "cell": {"a": 4.007, "b": 7.074, "c": 6.573}, "sites": [["Hg", "2a", 0, 0.0986, 0], ["Zn", "2a", 0, 0.4217, 0.4963], ["S", "2a", 0, 0.1067, 0.6073], ["S", "2a", 0, 0.4405, 0.1331]]}}, "values": {"formation_energy_eV_per_atom": -0.572, "energy_above_hull_meV_per_atom": 39, "cohesive_energy_eV_per_atom": 2.53, "band_gap_eV": 0.89, "gap_is_direct": true, "least_direct_gap_eV": 0.89, "density_g_per_cm3": 6.08, "volume_Å3_per_atom": 22.53, "magnetic_order": "none", "formation_energy_with_spin_orbit_eV_per_atom": -0.58, "band_gap_with_spin_orbit_eV": 0.88, "least_direct_gap_with_spin_orbit_eV": 0.88, "dimensions_of_bonding": 3, "is_polar": true, "nearest_neighbours_Å": {"Zn–S": 2.32, "Hg–S": 2.54}, "neighbours": {"Hg": "4 S (1 at 2.54, 2 at 2.55 and 1 at 2.56 Å) [HgS₄ tetrahedron, angles 102 to 116°]", "Zn": "4 S (1 at 2.32, 1 at 2.36 and 2 at 2.37 Å) [ZnS₄ tetrahedron, angles 106 to 113°]", "S1": "1 Zn at 2.32 Å and 3 Hg (2 at 2.55 and 1 at 2.56 Å)", "S2": "3 Zn (1 at 2.36 and 2 at 2.37 Å) and 1 Hg at 2.54 Å"}, "shortest_distances_of_other_pairs_Å": {"Hg–Zn": 3.9, "Hg–Hg": 3.96, "Zn–Zn": 3.96}, "lowest_mixture_of_other_formulas": [{"formula": "HgS", "space_group": "P3_221", "share_of_atoms": 0.5, "formation_energy_eV_per_atom": -0.24, "structure_is_from": "the Materials Project"}, {"formula": "ZnS", "space_group": "F-43m", "share_of_atoms": 0.5, "formation_energy_eV_per_atom": -0.982, "structure_is_from": "the Materials Project"}], "energy_above_that_mixture_meV_per_atom": 39}, "notes_on_the_results": {"notes": ["Through its 4 S, Hg shares corners with 6 Hg (Hg–S–Hg 102 to 105°) and 6 Zn. Through its 4 S, Zn shares corners with 6 Hg and 6 Zn (Zn–S–Zn 113°).", "Another structure of this formula, one built by analogy in space group P-4m2, lies 5 meV per atom below the crystal. That structure has a formation energy of −0.577 eV per atom and 22.6 Å³ per atom, and is listed with 4 atoms in its primitive cell. On its own mesh of k-points, that structure's gap is 0.9 eV in r²SCAN (a full calculation, which looks between those k-points, may find it up to 1 eV narrower, or closed).", "No moments survive from a start with parallel spins.", "The band gap is direct, at Γ.", "Without spin–orbit coupling, a narrow gap in r²SCAN of a compound of Sb, Te, Hg or Tl can be too wide as well as too narrow."]}, "run_times": {"relaxation_and_ground_state": ["The learned potential PET-MAD, first guess at the structure, which DFT may not use (8 atoms): 16 s on 4 vCPUs (Intel Xeon).", "r²SCAN single point, 4 runs (8 atoms): from 7 s (60 k-points) to 17 s (256 k-points) on 4 vCPUs (AMD EPYC), summing to 47 s.", "r²SCAN relaxation (8 atoms, 108 k-points, 4 steps): 9 s on 4 vCPUs (AMD EPYC).", "r²SCAN single point with band energies, 2 runs (8 atoms, 128 k-points): 11 s (bands at 4 k-points) and 14 s (bands at 137 k-points) on 4 vCPUs (AMD EPYC).", "r²SCAN+SOC single point with band energies (8 atoms, 60 k-points, bands at 13 k-points): 10 s on 16 vCPUs (AMD EPYC).", "Together these used 9.1 vCPU-minutes."]}}